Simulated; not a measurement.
{"formula": "InGaP2", "space_group": "R3m", "property": "point defect", "of": {"defect": "interstitial H"}, "method": {"name": "r²SCAN supercell at one k-point, searched from several starting structures in PBEsol, corrected for its size, and set against HSE06's band edges", "program": "VASP 6.6.1, with our DFT code for the band edges and the permittivity, and pydefect 0.10.1 for the correction", "known_error": "Hydrogen's levels were 0.07 eV from measured ones on average in eight semiconductors; formation energies were 0.5 eV off for Schottky and Frenkel pairs, nearly all in halides, and a like calculation of neutral oxygen vacancies was 0.8 eV off."}, "notes": ["Charges from +1 to −1 were calculated, in a supercell of 48 atoms whose images lie 10.6 Å apart. There, at one mean-value k-point, away from Γ, VASP relaxed 13 defect structures with PBEsol, and then, with r²SCAN, the best at each charge that the defect held. A relaxation stops, often at its first step in the second functional, once it is predicted to gain under 4 meV more in the first or 8 meV in the second, and that gain is counted. One that runs out of steps may have up to 50 meV left. The size correction (after Kumagai and Oba) uses a static permittivity of 12.2 to 12.4 by axis.", "H₂ is taken as no richer than at 1000 K and 1 bar, and all else is at 0 K.", "Only its likeliest places were calculated, so a lower one may have been missed. Only the nearest neighbours are listed, so longer bonds may be left out."], "caution": "The crystal's structure or ground state is in some doubt; see the notes after the results.", "values": {"host_band_gap_eV": 1.49, "stable_charges": [1, -1], "transition_levels": [{"charges": "+1/-1", "above_valence_band_eV": 1.13, "below_conduction_band_eV": 0.36}], "formation_energy_with_fermi_level_at_valence_band_top_eV": {"+1": 0.9, "0": 2.25, "-1": 3.15}, "formation_energy_with_fermi_level_in_mid_gap_eV": 1.64, "growth_for_these_energies": {"favours_the_defect": "most", "chemical_potentials_from_elements_at_0_K_eV": {"H": -0.71}, "in_equilibrium_with": ["H₂ gas at 1000 K and 1 bar"]}}, "structure": {"cell": {"a": 4.014, "c": 19.761}, "sites": [["In", "3a", 0, 0, 0], ["Ga", "3a", 0, 0, 0.4997], ["P", "3a", 0, 0, 0.1293], ["P", "3a", 0, 0, 0.6187]], "relaxed_in": "r²SCAN", "starting_structure": "a calculated one from the Materials Project"}, "ground_state": {"method": "r²SCAN", "program": "our DFT code", "energy_above_hull_meV_per_atom": 42, "magnetic_order": "none"}, "notes_on_the_results": {"notes": ["Aligned by the mean electrostatic potential, HSE06's valence-band top lies 0.25 eV below r²SCAN's, and its conduction-band bottom 0.17 eV above r²SCAN's, whose gap is 1.07 eV with the supercell's settings. Unless it is said below, a deep level stays put while those edges move, so its depth changes by that edge's shift.", "The level (+1/−1) takes more than one electron at once (negative U), and there the charge 0 lies 0.22 eV higher.", "At a charge of +1, it has 1 P at 1.40 Å. At a charge of −1, it has 1 Ga at 1.72 Å.", "At a charge of −1 the defect can capture a hole from the valence-band top, which frees 0.90 eV. Its luminescence isn't settled, since with the atoms held the charge of 0 didn't stay on the defect, so these numbers are only for information. The atoms then rearrange, by 10.0 amu^½ Å in mass-weighted distance, and give 0.71 eV to phonons, so the emission peaks at 0.20 eV. Of that relaxation, 0.02 eV is the correction for the cell's size, mostly for the ions' polarisation beyond it. The motion and its forces are only those within the cell. An atom moves by 1.5 Å or more, so that distance is too long if a like site lies nearer. By the forces that set off that motion, the phonons' mean energy is 6 meV, and so the Huang–Rhys factor is 109. That makes the band 0.16 eV wide at half its height in the cold, and 0.45 eV at 300 K. The two states' parabolas cross 0.01 eV up, which is the classical barrier to capture without light. Any error in HSE06's gap passes into these energies. This capture is at the level (0/−1), 0.90 eV above the valence-band top and 0.58 eV below the conduction-band bottom. That isn't among the levels above, since the state at a charge of 0 misses being stable by 0.22 eV where it comes nearest. In that state, with one unpaired electron and 67% of the atoms' spin on one Ga and one P, it has 1 P at 1.54 Å and 1 Ga at 1.85 Å.", "The remaining notes are on the crystal's structure and ground state.", "Another structure of this formula, one from Alexandria in space group I-42d, lies 30 meV per atom below the crystal.", "At its size, the gap in r²SCAN is typically 20 to 40% too narrow, by our tests, and can be under half the real one."]}, "run_times": {"this_property": ["Our DFT code, r²SCAN single point (4 atoms, 108 k-points): 6 s on 4 vCPUs (AMD EPYC).", "Our DFT code, HSE06 single point with band energies (4 atoms, 196 k-points, bands at 1 k-point): 26 s on 16 vCPUs (AMD EPYC).", "Our DFT code, r²SCAN single point with band energies (4 atoms, 196 k-points, bands at 4 k-points): 5 s on 4 vCPUs (AMD EPYC).", "Our DFT code, r²SCAN DFPT Γ-point phonons, permittivity and Born charges with their ground state (4 atoms, 256 k-points, 864-point k-mesh for the density and further k-points of its own for the field's response): 25 s on 16 vCPUs (AMD EPYC).", "pydefect, finite-size charge corrections, 14 runs: 2 to 3 s each on 4 vCPUs (AMD EPYC), summing to 40 s.", "Its runs, timed or not, include those on the perfect crystal, and any on an element, but not those behind its hull of competing phases."]}}